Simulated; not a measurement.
{"formula": "Na2HgO2", "space_group": "I4/mmm", "property": "band gap", "method": {"name": "HSE06, without phonons or spin–orbit coupling, but for the values that name the coupling", "program": "dft", "known_error": "In our tests on 150 semiconductors to which it gave 1 to 4 eV, HSE06 missed the measured gap by 0.3 eV on average, and was up to about 1 eV too narrow in ionic ones."}, "notes": ["HSE06's band edges were sought on its k-mesh, at points where the ground state's bands lie at or near their edges, and where its own levels pointed to a narrower gap. So a place that symmetry doesn't fix is usually taken from those bands, and is only rough.", "The change that spin–orbit coupling makes to the gap is from HSE06 made self-consistent with it.", "In our tests on 16 gaps under 4 eV, HSE06 with the coupling was 0.2 eV narrower than measured on average, and it can be 1 eV narrower in an ionic crystal.", "Coordinates of k are in the reciprocal axes of the conventional cell."], "caution": "The crystal's structure or ground state is in some doubt; see the notes after the results.", "structure": {"cell": {"a": 3.388, "c": 13.296}, "sites": [["Na", "4e", 0, 0, 0.3229], ["Hg", "2a", 0, 0, 0], ["O", "4e", 0, 0, 0.1487]], "relaxed_in": "r²SCAN", "starting_structure": "a measured one from the Crystallography Open Database"}, "values": {"band_gap_eV": 2.95, "gap_type": "indirect", "valence_top_at": "zone-boundary point k = (0, 0, 1)", "conduction_bottom_at": "near k = (0.51, 0, 0)", "least_direct_gap_eV": 3.04, "least_direct_gap_at": "near k = (0.51, 0, 0)", "band_gap_with_spin_orbit_eV": 2.88, "least_direct_gap_with_spin_orbit_eV": 3.01}, "ground_state": {"method": "r²SCAN", "program": "dft", "energy_above_hull_meV_per_atom": 0, "band_gap_eV": 2.09, "band_gap_with_spin_orbit_eV": 2.0, "magnetic_order": "none"}, "notes_on_the_results": {"notes": ["The remaining notes are on the crystal's structure and ground state.", "Learned potentials relaxed some other structures of this formula and put them higher, and DFT didn't calculate them, so one may still be lower."]}, "run_times": {"this_property": ["HSE06 single point with band energies, 3 runs (5 atoms): from 7 s (75 k-points, bands at 2 k-points) to 12 s (147 k-points, bands at 3 k-points) on 16 vCPUs (AMD EPYC), summing to 28 s.", "HSE06+SOC single point with band energies (5 atoms, 75 k-points, bands at 2 k-points): 24 s on 16 vCPUs (AMD EPYC).", "Together these used 14 vCPU-minutes."]}}